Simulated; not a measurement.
{"formula": "In(SH)S", "space_group": "Pmn2_1", "property": "Bader charges", "method": {"name": "r²SCAN, with Bader's analysis of the density", "program": "our DFT code", "known_error": "In our tests on over 100 crystals, our DFT code's and VASP's mean charges of an element differed by 0.01 e in the median, and by about 0.3 e at most, in perchlorates, where our DFT code's match a calculation with all the electrons."}, "notes": ["Sites are numbered by element in the order of the structure's list, and are given only where an element's atoms differ by 0.05 e or more.", "A Bader charge is not an oxidation state: in a salt it's usually smaller, and in an alloy it also counts how the atoms share the space.", "Our own script averages the atoms' charges, and gives any maximum of the density on a bond between two like atoms of a non-metal or metalloid to those atoms.", "The remaining notes are on the crystal's structure and ground state.", "The gap in r²SCAN is typically 20 to 30% too narrow, by our tests."], "structure": {"cell": {"a": 3.879, "b": 5.805, "c": 6.55}, "sites": [["In", "2a", 0, 0.2183, 0], ["H", "2a", 0, 0.3325, 0.4656], ["S", "2a", 0, 0.0083, 0.6477], ["S", "2a", 0, 0.5163, 0.3323]], "relaxed_in": "r²SCAN", "starting_structure": "a calculated one, made by putting other elements into a structure from the Materials Project or the Crystallography Open Database and relaxing it with the learned potential PET-OMat"}, "values": {"mean_charges_e": {"In": 1.46, "H": 0.12, "S": -0.79}, "charges_of_unlike_sites_e": {"S1": -0.96, "S2": -0.63}, "mean_basin_volumes_Å3": {"In": 15.6, "H": 4.7, "S": 26.7}}, "ground_state": {"method": "r²SCAN", "program": "our DFT code", "energy_above_hull_meV_per_atom": 18, "magnetic_order": "none"}, "run_times": {"this_property": ["Our DFT code, r²SCAN single point with Bader charges (8 atoms, 240 k-points): 16 s on 4 vCPUs (Intel Xeon)."]}}